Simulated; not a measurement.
{"formula": "YAgGa", "space_group": "P-6m2", "property": "plasma frequency and Fermi velocity", "method": {"name": "r²SCAN", "program": "The DFT code and BoltzTraP2 26.3.1", "known_error": "In our tests on 28 metals, its plasma frequencies missed the measured ones by 13% in the median and were mostly too high, most of all in the magnets Fe and FeSn, at 1.7 and 2.6 times the measured."}, "notes": ["BoltzTraP2 interpolated the bands from 308 irreducible k-points. The sums over the Fermi surface are at 300 K, without spin–orbit coupling. The plasma frequency is Drude's, unscreened. All electrons are taken to have one mean free path λ, which isn't calculated. Correlations that make electrons heavier are left out."], "caution": "The crystal's structure or ground state is in some doubt; see the notes after the results.", "structure": {"cell": {"a": 4.557, "c": 7.029}, "sites": [["Y", "1a", 0, 0, 0], ["Y", "1b", 0, 0, 0.5], ["Ag", "2h", "1/3", "2/3", 0.2412], ["Ga", "2i", "2/3", "1/3", 0.2813]], "relaxed_in": "r²SCAN", "starting_structure": "a calculated one from the Open Quantum Materials Database"}, "values": {"plasma_frequency_eV": 3.52, "rms_fermi_velocity_1e5_m_per_s": 5.57, "resistivity_times_mean_free_path_1e-16_ohm_m2": 23.6, "lowest_plasma_frequency_eV": 3.33, "highest_plasma_frequency_eV": 3.87, "resistivity_times_mean_free_path_along_best_axis_1e-16_ohm_m2": 16.9, "resistivity_times_mean_free_path_along_worst_axis_1e-16_ohm_m2": 29.4}, "ground_state": {"method": "r²SCAN", "program": "dft", "energy_above_hull_meV_per_atom": 15, "magnetic_order": "none"}, "notes_on_the_results": {"notes": ["The plasma frequency is 3.33 eV in the ab plane and 3.87 along c, with a root mean square of 3.52. On their own k-mesh, these sums have 0.32 states per eV and atom at the Fermi level.", "The resistivity times λ is 29.4 × 10⁻¹⁶ Ω m² in the ab plane and 16.9 along c, with a harmonic mean of 23.6.", "The remaining notes are on the crystal's structure and ground state.", "The crystal lies 15 meV per atom above another structure of this formula, one built by analogy with a form of CeAgGa, in space group Imm2."]}, "run_times": {"this_property": ["r²SCAN single point with band energies, 2 runs (6 atoms, 486 k-points): 21 s (bands at 56 k-points) and 32 s (bands at 162 k-points) on 4 vCPUs (Intel Xeon).", "r²SCAN single point with band energies, 3 runs (6 atoms, 486 k-points): from 11 s (bands at 308 k-points) to 32 s (bands at 320 k-points) on 16 vCPUs (Intel Xeon), summing to 59 s.", "BoltzTraP2, band interpolation and Boltzmann transport, 3 runs (6 atoms, 6 bands): from 6 s (56 irreducible k-points) to 10 s (308 irreducible k-points) on 4 vCPUs (Intel Xeon), summing to 23 s.", "Together these used 21 vCPU-minutes."]}}